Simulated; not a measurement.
{"formula": "Na3LaSc2Se6", "space_group": "C2/m", "property": "band gap", "method": {"name": "HSE06, without phonons or spin–orbit coupling, but for the values that name the coupling", "program": "dft", "known_error": "In our tests on 150 semiconductors to which it gave 1 to 4 eV, HSE06 missed the measured gap by 0.3 eV on average, and was up to about 1 eV too narrow in ionic ones."}, "notes": ["HSE06's band edges were sought on its k-mesh, at points where the ground state's bands lie at or near their edges, and where its own levels pointed to a narrower gap. So a place that symmetry doesn't fix is usually taken from those bands, and is only rough.", "The change that spin–orbit coupling makes to the gap is from HSE06 made self-consistent with it.", "In our tests on 16 gaps under 4 eV, HSE06 with the coupling was 0.2 eV narrower than measured on average, and it can be 1 eV narrower in an ionic crystal.", "Coordinates of k are in the reciprocal axes of the conventional cell."], "structure": {"cell": {"a": 7.034, "b": 12.199, "c": 7.246, "beta": 109.11}, "sites": [["Na", "2a", 0, 0, 0], ["Na", "4g", 0, 0.3382, 0], ["La", "2d", 0, 0.5, 0.5], ["Sc", "4h", 0, 0.1677, 0.5], ["Se", "4i", 0.2188, 0, 0.7277], ["Se", "8j", 0.2448, 0.1788, 0.2729]], "relaxed_in": "r²SCAN+rVV10", "starting_structure": "a calculated one from the Alexandria database"}, "values": {"band_gap_eV": 2.45, "gap_type": "indirect", "valence_top_at": "Γ", "conduction_bottom_at": "zone-boundary point k = (0, 1, 0)", "least_direct_gap_eV": 2.9, "least_direct_gap_at": "near k = (0, 0.77, 0)", "band_gap_with_spin_orbit_eV": 2.31, "least_direct_gap_with_spin_orbit_eV": 2.86}, "ground_state": {"method": "r²SCAN+rVV10", "program": "dft", "energy_above_hull_meV_per_atom": 24, "band_gap_eV": 1.93, "magnetic_order": "none"}, "run_times": {"this_property": ["HSE06 single point with band energies, 2 runs (12 atoms): 22 s (18 k-points, bands at 5 k-points) and 51 s (36 k-points, bands at 4 k-points) on 16 vCPUs (Intel Xeon).", "r²SCAN+SOC single point with band energies (12 atoms, 3×3×3 k-mesh, with a search for the band edges over many further k-points): 20 s on 16 vCPUs (Intel Xeon).", "HSE06+SOC single point with band energies (12 atoms, 18 k-points, bands at 2 k-points): 1.9 min on 32 vCPUs (Intel Xeon).", "r²SCAN single point, 2 runs (12 atoms): 23 s (36 k-points) and 28 s (135 k-points) on 4 vCPUs (Intel Xeon).", "r²SCAN single point with band energies (12 atoms, 36 k-points, bands at 79 k-points): 13 s on 16 vCPUs (Intel Xeon).", "r²SCAN single point with band energies, 4 runs (12 atoms, 36 k-points): from 17 s (bands at 18 k-points) to 25 s (bands at 8 k-points) on 4 vCPUs (Intel Xeon), summing to 76 s.", "Together these used 99 vCPU-minutes."]}}